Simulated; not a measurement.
{"formula": "Mg10TiSnO8(BO3)4", "space_group": "C2/m", "property": "relaxed structure and formation energy", "method": {"name": "r²SCAN", "program": "dft", "known_error": "On oxides and halides in our tests, it missed measured formation enthalpies by 0.07 eV per atom and volumes by 1% on average. Its competing phases and elements may have used any of our builds. Put on one zero, their energies agreed within 0.13 meV per atom in nine of ten, but about one magnetic run in fifty ended in another state."}, "notes": ["A learned potential took the relaxation's first steps, and DFT finished it. No distortion of lower symmetry was looked for, except any that an order of spins or orbitals brings, so the crystal may be unstable against one.", "The values with spin–orbit coupling rest on a further run, with no atom moved. All the others leave it out.", "The hull is built from a list of measured and predicted phases of these elements, in the same method. Most of those were relaxed by a learned potential and then loosely by DFT, which in a few left the potential's cell as it was.", "In our tests the cohesive energies of 22 transition metals missed by 0.4 eV per atom on average, and a compound carries its elements' errors in proportion.", "A label such as Mg1 counts that element's sites, in the structure's order.", "In a wide-gap oxide of Ti, V, Nb, Ta, Mo or W, the gap in r²SCAN is typically 0 to 15% below the measured edge of absorption, by our tests."], "caution": "Some of these results are doubtful; see the notes after them.", "structure": {"cell": {"a": 18.596, "b": 6.065, "c": 15.418, "beta": 126.89}, "sites": [["Mg", "4g", 0, 0.24, 0], ["Mg", "4h", 0, 0.2482, 0.5], ["Mg", "4i", 0.0601, 0, 0.3823], ["Mg", "4i", 0.1776, 0, 0.1192], ["Mg", "4i", 0.2426, 0, 0.9977], ["Mg", "4i", 0.2465, 0, 0.4993], ["Mg", "8j", 0.1383, 0.2546, 0.7812], ["Mg", "8j", 0.1416, 0.2476, 0.2831], ["Ti", "4i", 0.4371, 0, 0.6134], ["Sn", "4i", 0.3222, 0, 0.8841], ["B", "4i", 0.0394, 0, 0.8577], ["B", "4i", 0.1799, 0, 0.637], ["B", "4i", 0.3159, 0, 0.3596], ["B", "4i", 0.4553, 0, 0.1404], ["O", "4i", 0.0468, 0, 0.2386], ["O", "4i", 0.0528, 0, 0.9561], ["O", "4i", 0.0941, 0, 0.5421], ["O", "4i", 0.1117, 0, 0.8532], ["O", "4i", 0.1896, 0, 0.7346], ["O", "4i", 0.2409, 0, 0.3578], ["O", "4i", 0.2562, 0, 0.6422], ["O", "4i", 0.3081, 0, 0.2651], ["O", "4i", 0.3814, 0, 0.1395], ["O", "4i", 0.4026, 0, 0.4586], ["O", "4i", 0.4481, 0, 0.0451], ["O", "4i", 0.4589, 0, 0.7615], ["O", "8j", 0.0163, 0.2679, 0.6426], ["O", "8j", 0.1228, 0.2539, 0.1439], ["O", "8j", 0.1532, 0.2641, 0.4244], ["O", "8j", 0.2321, 0.257, 0.0776]], "relaxed_in": "r²SCAN", "before_relaxation": {"source": "a calculated one from the Materials Project", "space_group": "P-1", "cell": {"a": 6.151, "b": 9.892, "c": 12.834, "alpha": 85.62, "beta": 76.39, "gamma": 71.97}, "sites": [["Mg", "2i", 0.061, 0.2614, 0.1182], ["Mg", "2i", 0.1025, 0, 0.7827], ["Mg", "2i", 0.1084, 0.4952, 0.2806], ["Mg", "2i", 0.1724, 0.7639, 0.3801], ["Mg", "2i", 0.2399, 0.9988, 0.5009], ["Mg", "2i", 0.2429, 0.512, 0.5023], ["Mg", "2i", 0.2461, 0.0052, 0.0007], ["Mg", "2i", 0.248, 0.5002, 0.0002], ["Mg", "2i", 0.393, 0.0005, 0.2178], ["Mg", "2i", 0.401, 0.505, 0.719], ["Ti", "2i", 0.4361, 0.7392, 0.8869], ["Sn", "2i", 0.327, 0.2399, 0.616], ["B", "2i", 0.0393, 0.7788, 0.6417], ["B", "2i", 0.1809, 0.277, 0.8633], ["B", "2i", 0.314, 0.7278, 0.1404], ["B", "2i", 0.4558, 0.2306, 0.3592], ["O", "2i", 0.0282, 0.3873, 0.5784], ["O", "2i", 0.049, 0.8506, 0.5437], ["O", "2i", 0.0502, 0.1455, 0.2623], ["O", "2i", 0.0939, 0.3533, 0.9582], ["O", "2i", 0.1086, 0.8826, 0.9234], ["O", "2i", 0.1178, 0.6305, 0.6461], ["O", "2i", 0.1359, 0.1016, 0.6437], ["O", "2i", 0.1972, 0.3557, 0.7665], ["O", "2i", 0.2427, 0.8754, 0.1424], ["O", "2i", 0.2531, 0.1302, 0.8579], ["O", "2i", 0.2534, 0.389, 0.1423], ["O", "2i", 0.2843, 0.6104, 0.8577], ["O", "2i", 0.3006, 0.6488, 0.2341], ["O", "2i", 0.3719, 0.8982, 0.3568], ["O", "2i", 0.3753, 0.3769, 0.3603], ["O", "2i", 0.4015, 0.6541, 0.0414], ["O", "2i", 0.4196, 0.1169, 0.0764], ["O", "2i", 0.4537, 0.1492, 0.4537], ["O", "2i", 0.4551, 0.8426, 0.7388], ["O", "2i", 0.486, 0.6121, 0.4218]]}}, "values": {"formation_energy_eV_per_atom": -2.881, "energy_above_hull_meV_per_atom": 0, "cohesive_energy_eV_per_atom": 5.84, "band_gap_eV": 3.85, "density_g_per_cm3": 3.69, "volume_Å3_per_atom": 9.66, "magnetic_order": "none", "formation_energy_with_spin_orbit_eV_per_atom": -2.881, "band_gap_with_spin_orbit_eV": 3.85, "dimensions_of_bonding": 3, "is_polar": false, "nearest_neighbours_Å": {"B–O": 1.37, "Ti–O": 1.89, "Mg–O": 1.96, "Sn–O": 2.0}, "neighbours": {"Mg1, Mg2, Mg3, Mg4, Mg5, Mg6, Mg7 and Mg8": "6 O at 1.96 to 2.18 Å [MgO₆ octahedron, uneven bonds, angles 79 to 106°]", "Ti": "6 O (2 at 1.89, 2 at 2.01 and 2 at 2.07 Å) [TiO₆ octahedron, angles 84 to 97°]", "Sn": "6 O at 2.00 to 2.16 Å [SnO₆ octahedron, angles 82 to 100°]", "B1, B2, B3 and B4": "3 O at 1.37 to 1.41 Å", "O1, O2, O3, O4, O6, O7, O8 and O9": "1 B at 1.37 to 1.39 Å and 3 Mg at 2.08 to 2.17 Å", "O5 and O11": "1 B at 1.39 to 1.41 Å, 1 Sn at 2.14 to 2.16 Å and 2 Mg at 2.15 to 2.17 Å", "O10 and O12": "1 B at 1.39 to 1.40 Å, 1 Ti at 2.07 Å and 2 Mg at 2.15 to 2.18 Å", "O13": "1 Ti at 1.89 Å and 3 Mg (1 at 1.98 and 2 at 2.04 Å)", "O14": "3 Mg (1 at 1.96, 1 at 2.01 and 1 at 2.02 Å) and 1 Sn at 2.00 Å", "O15": "1 Ti at 2.01 Å and 4 Mg at 2.06 to 2.15 Å", "O16": "4 Mg at 2.06 to 2.16 Å and 1 Sn at 2.06 Å"}, "shortest_distances_of_other_pairs_Å": {"Mg–Mg": 2.77, "Mg–Ti": 2.86, "Mg–Sn": 2.89}, "lowest_mixture_of_other_formulas": [{"formula": "Mg5SnO4(BO3)2", "space_group": "C2/m", "share_of_atoms": 0.5, "formation_energy_eV_per_atom": -2.758, "structure_is_from": "the Materials Project"}, {"formula": "Mg3(BO3)2", "space_group": "Pnnm", "share_of_atoms": 0.306, "formation_energy_eV_per_atom": -2.884, "structure_is_from": "the Materials Project"}, {"formula": "MgTiO3", "space_group": "R-3", "share_of_atoms": 0.139, "formation_energy_eV_per_atom": -3.241, "structure_is_from": "the Materials Project"}, {"formula": "MgO", "space_group": "Fm-3m", "share_of_atoms": 0.056, "formation_energy_eV_per_atom": -2.973, "structure_is_from": "the Materials Project"}], "energy_above_that_mixture_meV_per_atom": -6}, "notes_on_the_results": {"notes": ["The crystal's relaxation began in space group P-1 with 72 atoms in the primitive cell, and ended within 0.03 Å of the higher symmetry of space group C2/m.", "Through its 6 O, each Mg shares edges with 4 to 7 Mg, 0 to 2 Ti and 0 to 2 Sn, and corners with 2 to 4 Mg (Mg–O–Mg 113 to 167°), 0 to 2 Ti, 0 to 2 Sn and 2 to 4 B. Through its 6 O, Ti shares edges with 7 Mg, and corners with 4 Mg and 2 B. Through its 6 O, Sn shares edges with 7 Mg, and corners with 4 Mg and 2 B. Through its 3 O, each B shares corners with 7 to 9 Mg, 0 to 1 Ti and 0 to 1 Sn.", "The formation energy is relative to hcp Mg, ω-Ti (lower in r²SCAN than its usual form), grey Sn, α-rhombohedral B and O₂ molecules.", "No other structure of this formula was found to lie lower.", "No moments survive from a start with parallel spins.", "Whether the band gap is direct is left open, since the calculated cell is nearly 2 copies of a smaller one, whose bands it folds together."]}, "run_times": {"relaxation_and_ground_state": ["The learned potential PET-MAD, first guess at the structure, which DFT may not use (72 atoms): 39 s on 4 vCPUs (AMD EPYC).", "r²SCAN single point (72 atoms, 16 k-points, spin-polarised): 4 s on one H100 GPU.", "r²SCAN single point (72 atoms, 12 k-points): 12 s on 16 vCPUs (AMD EPYC).", "r²SCAN relaxation, 2 runs (72 atoms): 33 s (16 k-points, 7 steps) and 42 s (72 k-points, 2 steps) on 16 vCPUs.", "r²SCAN single point with band energies, 2 runs (72 atoms, 16 k-points): 36 s (bands at 44 k-points) and 54 s (bands at 88 k-points) on 16 vCPUs.", "r²SCAN+SOC single point with band energies (72 atoms, 12 k-points, bands at 12 k-points): 58 s on 16 vCPUs (AMD EPYC).", "Together these used 65 vCPU-minutes and 4 s of an H100."]}}